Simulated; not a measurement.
{"formula": "TaCrMn4", "space_group": "F-43m", "property": "orbital make-up of the electronic states", "method": {"name": "r²SCAN, with Löwdin's projections of the states", "program": "our DFT code", "known_error": "In our tests on 61 crystals, our DFT code and VASP agreed within 0.05 eV on a centre and 1 point on a share nine times in ten, but another choice of orbitals often changes a share by 10 to 60% of itself, and typically moves a centre by 0.1 eV, or by 0.3 for an early metal's d and 0.7 for a metal's p."}, "notes": ["Our DFT code projects the states on free atoms' orbitals, made orthogonal by Löwdin's method, and our own script averages over energy, so counts and shares are approximate.", "A shell's centre is the mean energy of the middle 80% of its filled states, over all its element's atoms, and its marks are the means around their 10% and 90% points. Its count includes its share of the bonds, so a formally empty shell has one too.", "Energies are from the Fermi level, and states are counted down to −12 eV, or −17 for Ta 5d and Cr 3d. A shell may have gaps between its marks, so its centre is a mean and needn't be a level. Weight in a distant band can pull a mark far out, and the centre too.", "Densities of states are of both spins, and are converged to about 5%, except beside narrow peaks and in dips. Those at the Fermi level are averaged over about 0.1 eV, so beside a steep edge they take in its tail.", "The rest of the states lies in shells that aren't named, such as most elements' outer s, or in no orbital, as between the atoms. Most metals' empty p shells aren't projected on, so their neighbours' counts and shares take in part of that weight.", "These states are calculated without spin–orbit coupling, which would split Ta 5d.", "The remaining notes are on the crystal's structure and ground state.", "r²SCAN puts the magnetic metals Cr, Fe and Co too low in energy beside many of their compounds, so one that has been made can seem unstable, most of all where that element is among its competing phases.", "r²SCAN can give a metal moments that are too large, or that the real one lacks, and can choose the wrong order."], "caution": "The crystal's structure or ground state is in some doubt; see the notes after the results.", "values": {"filled_shells": {"Ta 5d": {"electrons_per_atom": 4.2, "centre_eV": -2.34, "lower_mark_eV": -4.5, "upper_mark_eV": -0.7}, "Cr 3d": {"electrons_per_atom": 4.9, "centre_eV": -2.24, "lower_mark_eV": -4.0, "upper_mark_eV": -0.7}, "Mn 3d": {"electrons_per_atom": 5.8, "centre_eV": -2.55, "lower_mark_eV": -4.4, "upper_mark_eV": -0.8}}, "states_at_the_fermi_level_per_eV_per_atom": 0.63, "mean_states_per_eV_per_atom_in_ranges_from_the_fermi_level": {"−1.5 to 0 eV": 1.02, "−0.3 to 0 eV": 0.63, "0 to 0.3 eV": 0.98, "0 to 1.5 eV": 1.05}, "shares_at_the_fermi_level_percent": {"Mn 3d": 56, "Cr 3d": 18, "Ta 5d": 13, "the rest": 14}, "states_at_the_fermi_level_per_eV_per_atom_of_its_element": {"Ta 5d": 0.5, "Cr 3d": 0.67, "Mn 3d": 0.53}}, "structure": {"cell": {"a": 6.906}, "sites": [["Ta", "4a", 0, 0, 0], ["Cr", "4c", 0.25, 0.25, 0.25], ["Mn", "16e", 0.624, 0.624, 0.624]], "relaxed_in": "r²SCAN", "starting_structure": "a calculated one from the Alexandria database"}, "ground_state": {"method": "r²SCAN", "program": "our DFT code", "energy_above_hull_meV_per_atom": 156, "magnetic_order": "antiferromagnetic"}, "notes_on_the_results": {"notes": ["Within 1.5 eV of the Fermi level the density of states, per eV and atom and averaged over about 0.1 eV, is highest (1.49) at the lower end of that range. Within 1.5 eV of the Fermi level it is lowest (0.48) at −0.55 eV.", "The remaining notes are on the crystal's structure and ground state.", "In its magnetic order, a distortion strains the crystal by up to 0.4% and shifts atoms by up to 0.05 Å, which is averaged out in the structure that is given."]}, "run_times": {"this_property": ["Our DFT code, r²SCAN single point with density of states (12 atoms, 245 k-points, 1,960-point k-mesh for the density of states, spin-polarised): 50 s on 16 vCPUs (Intel Xeon)."]}}